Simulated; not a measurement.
{"formula": "Co3O4", "space_group": "Fd-3m", "property": "the electronic and static permittivities, Born charges and optical vibrations at Γ", "method": {"name": "the dielectric response, starting from the crystal as relaxed in RPBE", "program": "our DFT code", "run_in": "RPBE", "as_run": ["Our DFT code calculated the response to a field and the vibrations at Γ by perturbation theory in RPBE, for the relaxed crystal, in its magnetic order. The k-mesh may be coarse for the vibrations. It wasn't refined further, since a small error in their forces would change the static permittivity by under 4%."], "by_quantity": ["birefringence: RPBE, of the electrons alone, at long wavelengths; in size", "refractive index: RPBE, of the electrons alone, at long wavelengths"], "in_general": "Perturbation theory gives the electronic permittivity and, except in most magnets, the Born charges. Where it can't take the ground state's functional, another stands in. Harmonic vibrations give the ions' part. Against measurements, r²SCAN's electronic permittivity was typically 5% off (HSE06's 2%), at worst 31% high or 66% low, and the top frequency 3%. Across 120 crystals, r²SCAN's static permittivity was typically 4% off below 20, and 21% above. Our DFT code gives the electrons' response and force constants. A repeat uses VASP. Our own scripts take slopes where runs give only forces or Berry phases, impose symmetry and sum rules, find the modes, and apply Gonze and Lee's formulas.", "caveats": ["In our tests r²SCAN's ε∞ was 7% above measurement in GaAs, but 29% in Cu₂O, whose band edge has d states."]}, "caution": "Some of these results are doubtful; see the notes after them.", "values": {"electronic_permittivity": 21.78, "static_permittivity": 26.5, "refractive_index": 4.667, "birefringence": 0, "lowest_optical_vibration_at_Γ_in_cm⁻¹": 177, "highest_vibration_at_Γ_without_the_longitudinal_shift_in_cm⁻¹": 604, "highest_vibration_at_Γ_with_the_longitudinal_shift_in_cm⁻¹": 604}, "structure": {"origin_choice": 2, "cell": {"a": 8.184}, "sites": [["Co", "8a", 0.125, 0.125, 0.125], ["Co", "16d", 0.5, 0.5, 0.5], ["O", "32e", 0.2631, 0.2631, 0.2631]], "relaxed_in": "RPBE", "starting_structure": "a measured one from the Crystallography Open Database"}, "notes_on_the_results": {"notes": ["Our DFT code calculated the response to a field and the vibrations at Γ by perturbation theory in RPBE, for the relaxed crystal, in its magnetic order. The k-mesh may be coarse for the vibrations. It wasn't refined further, since a small error in their forces would change the static permittivity by under 4%.", "Electronic permittivity ε∞, with the ions held: 21.78. Well below the gap and above the vibrations, the mean gives a refractive index of 4.667. In RPBE, whose gaps are usually too narrow, the least direct gap is only 0.43 eV, so the index and the figures that follow from it may be too large. In our tests r²SCAN's ε∞ was 7% above measurement in GaAs, but 29% in Cu₂O, whose band edge has d states.", "Born charges in e, as means over directions: Co1 +2.57, Co2 +2.60 (principal values +2.14, +2.14 and +3.53), O −1.94 (principal values −2.06, −2.06 and −1.72).", "Static permittivity, with the ions free and the cell held: 26.5. Of the 4.73 that the ions add to the mean, 3.28 comes from the vibration at 503 cm⁻¹ (kinetic energy 68% O and 32% Co) and 1.22 from that at 206 cm⁻¹ (90% Co and 10% O). The polar vibrations' mean frequency, weighted by what each adds and taken over inverse squares, is 332 cm⁻¹.", "Optical vibrations at Γ, without the longitudinal shift, in cm⁻¹: 177 (×3), 206* (×3), 224 (×3), 325 (×2), 354* (×3), 405 (×3), 429, 433 (×2), 465 (×3), 466 (×3), 492 (×2), 503* (×3), 544 (×3), 566* (×3), 598, 604. Those marked * are infrared-active. The lowest one's kinetic energy is 93% Co, and the highest one's 100% O. With the field that a long polar wave brings, the polar vibrations reach 570 cm⁻¹ at most, so the highest frequency is still the 604 of one that isn't polar."], "on_the_method": {"caveats": ["In RPBE, whose gaps are usually too narrow, the least direct gap is only 0.43 eV, so the index and the figures that follow from it may be too large."]}}, "run_times": {"this_calculation": ["Our DFT code, RPBE DFPT Γ-point phonons, permittivity and Born charges with their ground state (14 atoms, 7×7×7 k-mesh, 12×12×12 k-mesh for the field's response in a reduced basis, spin-polarised): 12 min on 16 vCPUs (AMD EPYC)."]}}